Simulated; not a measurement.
{"formula": "Ba2Ir2Sn2N", "space_group": "C2/m", "property": "optical response and colour of a metal", "method": {"name": "r²SCAN", "program": "dft", "known_error": "In our tests on 21 metals, its reflectance near 633 nm missed the measured one by 4 percentage points in the median, but by 19 to 28 in copper, TiN and AuAl₂, and in an earlier test by 38 in VN."}, "notes": ["The spectrum is that of independent particles, without local fields or spin–orbit coupling. The free electrons' damping isn't calculated, but taken as 0.1 eV. The transitions between bands are smeared by 0.1 eV, and their lifetimes, which would smooth peaks and dips, are left out.", "A reflectance is a flat surface's at normal incidence, and the colour is that of its mirror reflection in daylight. They and ε are means over polarisations. The film is free-standing and has that mean ε, and the sunlight is AM1.5G. The sphere is far smaller than the wavelength, and a value for a range is a mean over photon energy.", "The lowest plasmon is taken as the first energy at which ε₁ rises through zero with an ε₂ under 2, or under 5 if that zero is sharp. The strongest peak of energy loss can lie far higher. Over 8 eV ε₁ often grazes zero, so the plasmon can be many eV wide, and another zero could have counted. Its energy hasn't been tested against measurement."], "structure": {"cell": {"a": 12.352, "b": 4.442, "c": 8.014, "beta": 124.89}, "sites": [["Ba", "4i", 0.4389, 0, 0.186], ["Ir", "4i", 0.1707, 0, 0.2296], ["Sn", "4i", 0.1936, 0, 0.5917], ["N", "2a", 0, 0, 0]], "relaxed_in": "r²SCAN", "starting_structure": "a calculated one from the Alexandria database"}, "values": {"unscreened_plasma_energy_of_free_electrons_eV": 3.74, "least_unscreened_plasma_energy_over_polarisations_eV": 2.18, "polarisation_of_plasmon_and_onset": "in the direction in which the crystal conducts best", "lowest_plasmon_eV": 10.72, "interband_onset_eV": null, "reflectance_percent": {"450 nm": 36, "550 nm": 42, "633 nm": 43, "650 nm": 43}, "permittivity_at_633_nm": {"ε1": 2.3, "ε2": 11}, "interband_ε2": {"0.5 eV": 33, "0.75 eV": 18, "1 eV": 11, "1.25 eV": 11, "1.5 eV": 13, "2 eV": 11, "3 eV": 8.5, "5 eV": 5.6}, "colour_CIELAB": {"L*": 71, "a*": 1, "b*": 6, "C*": 7}, "sunlight_absorbed_by_an_opaque_piece_percent": 53, "daylight_through_a_10_nm_film_percent": 40, "width_of_hyperbolic_range_eV": 0.0, "absorption_of_a_small_sphere_in_water_um2_per_um3": {"400 to 700 nm": 19, "700 to 1350 nm": 8.5}, "mean_interband_ε2_from_800_to_2500_nm": 15}, "ground_state": {"method": "r²SCAN", "program": "dft", "energy_above_hull_meV_per_atom": 37, "magnetic_order": "none"}, "notes_on_the_results": {"notes": ["The free electrons' plasma energy is 3.74 eV (4.5 along b, 4.1 at 56° from a and 2.2 at 21° from c). The plasmon is given for light polarised in the direction in which the crystal conducts best. That polarisation's ε₁ first rises through zero at 1.87 eV, but with an ε₂ of 8.9 that is too damped to count as a plasmon. The lowest zero that is sharp, or has little loss, is the plasmon at 10.72 eV.", "Up to 8 eV, the mean ε₂ of the transitions between bands has a local peak of 13 at 1.5 eV. For light polarised in the direction in which the crystal conducts best, the ε₂ of the transitions between bands is already over 1 at 0.3 eV, the lowest energy that is looked at, so no onset is given. A clear window, in which it stays under 1 just above the plasmon, is looked for only where the plasmon lies under 5 eV.", "At 633 nm, by axis, ε is −3.4 + 16i at 59° from a, −0.10 + 9.3i along b and 10 + 8.0i at 24° from c. Depending on the polarisation, the reflectance runs from 34 to 55%, a contrast of 20 points by the unrounded values.", "The absorption of a small sphere of it in water has no strong, clear peak between 0.5 and 5 eV, but rises to 66 μm² per μm³ by 5 eV. The sphere's plasmon needs ε₁ near −3.5 and a small ε₂.", "From 0.62 eV to 3.42 eV, ε₁ is negative for one polarisation and positive for another, and that is the widest of several such stretches. But to count as hyperbolic it has to be larger in size than ε₂ in both, and no such range is 0.05 eV wide. Within that stretch it comes nearest at 1.10 eV, where ε is −12 + 13i along b and 6.9 + 7.1i at 16° from c."]}, "run_times": {"this_property": ["r²SCAN single point with independent-particle optics (7 atoms, 360 k-points, 116 bands, k·p interpolation between the k-points): 1.7 min on 4 vCPUs (AMD EPYC)."]}}